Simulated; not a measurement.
{"formula": "Ag2SbTe2", "space_group": "P-1", "property": "Bader charges", "method": {"name": "r²SCAN+rVV10, with Bader's analysis of the density", "program": "our DFT code", "known_error": "In our tests on over 100 crystals, our DFT code's and VASP's mean charges of an element differed by 0.01 e in the median, and by about 0.3 e at most, in perchlorates, where our DFT code's match a calculation with all the electrons."}, "notes": ["A Bader charge is not an oxidation state: in a salt it's usually smaller, and in an alloy it also counts how the atoms share the space.", "Our own script averages the atoms' charges, and gives any maximum of the density on a bond between two like atoms of a non-metal or metalloid to those atoms.", "Electrons between the atoms, as in an electride, count as an atom's unless the density has a maximum there.", "The values leave out spin–orbit coupling.", "The remaining notes are on the crystal's structure and ground state.", "r²SCAN+rVV10 puts Cu's and Ag's filled d levels too high, so such a compound's gap is typically 0.6 to 1.1 eV too narrow, and can close."], "caution": "The crystal's structure or ground state is in some doubt; see the notes after the results.", "structure": {"cell": {"a": 4.699, "b": 6.902, "c": 9.862, "alpha": 101.41, "beta": 103.29, "gamma": 109}, "sites": [["Ag", "2i", -0.0151, 0.173, 0.3243], ["Ag", "2i", 0.3267, 0.6413, 0.5056], ["Sb", "2i", 0.2712, 0.5648, 0.9072], ["Te", "2i", 0.2003, 0.2668, 0.6426], ["Te", "2i", 0.64, 0.9169, 0.8334]], "relaxed_in": "r²SCAN+rVV10", "starting_structure": "a calculated one from the Alexandria database"}, "values": {"mean_charges_e": {"Ag": 0.14, "Sb": 0.34, "Te": -0.31}, "mean_basin_volumes_Å3": {"Ag": 20.2, "Sb": 31.6, "Te": 34.3}}, "ground_state": {"method": "r²SCAN+rVV10", "program": "our DFT code", "energy_above_hull_meV_per_atom": 80, "magnetic_order": "none"}, "notes_on_the_results": {"notes": ["The remaining notes are on the crystal's structure and ground state.", "The crystal's relaxation moved far from the starting structure."]}, "run_times": {"this_property": ["Our DFT code, r²SCAN+rVV10 single point with Bader charges (10 atoms, 160 k-points): 19 s on 16 vCPUs (AMD EPYC)."]}}